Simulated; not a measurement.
{"formula": "C26H38N2", "space_group": "P-1", "property": "effective masses", "method": {"name": "r²SCAN+rVV10 without spin–orbit coupling or phonons, as the bare bands' conductivity masses, averaged over each edge's carriers at 300 K", "program": "The DFT code and BoltzTraP2 26.3.1"}, "notes": ["A carrier's mass is the harmonic mean over directions.", "The distance to the next band is the least at one k-point, among the states within 0.1 eV of the edge.", "A density-of-states mass gives the effective density of states at 300 K, and can lie under the conductivity mass where a band isn't parabolic.", "Values are capped at 50 mₑ. A heavier mass is only rough, and the interpolation's noise can make it far too light.", "Coordinates of k are in the reciprocal axes of the conventional cell.", "The remaining notes are on the crystal's structure and ground state.", "In a crystal of molecules, the gap in r²SCAN+rVV10 was typically 35 to 45% narrower than by G₀W₀ in our tests."], "values": {"electron_mass_mₑ": 3.4, "electron_masses_by_direction_mₑ": {"at 14° from a": 1.9, "at 15° from [110]": 3.0, "normal to the ab plane": "over 50"}, "electron_density_of_states_mass_mₑ": 6.1, "effective_density_of_conduction_states_at_300_K_per_cm3": 3.8e+20, "conduction_bottom_at": "near k = (0.43, −0.36, 0.39)", "distance_to_the_next_conduction_band_eV": 0.0, "hole_mass_mₑ": 37, "hole_masses_by_direction_mₑ": {"at 17° from [1−11]": 26, "at 29° from [10−1]": 34, "at 15° from [011]": "over 50"}, "hole_density_of_states_mass_mₑ": 15, "effective_density_of_valence_states_at_300_K_per_cm3": 1.4e+21, "valence_top_at": "zone-boundary point k = (0, 0.5, −0.5)", "distance_to_the_next_valence_band_eV": 0.0}, "structure": {"cell": {"a": 6.066, "b": 9.256, "c": 10.55, "alpha": 113.83, "beta": 93.34, "gamma": 96.09}, "sites": [["C", "2i", 0.0154, 0.1247, 0.2237], ["C", "2i", 0.0442, 0.5942, 0.7184], ["C", "2i", 0.1288, 0.2906, 0.245], ["C", "2i", 0.1555, 0.3454, 0.026], ["C", "2i", 0.235, 0.2793, 0.1143], ["C", "2i", 0.2636, 0.3386, 0.9112], ["C", "2i", 0.294, 0.898, 0.4565], ["C", "2i", 0.31, 0.3516, 0.3696], ["C", "2i", 0.323, 0.0622, 0.5758], ["C", "2i", 0.422, 0.2006, 0.0797], ["C", "2i", 0.421, 0.737, 0.239], ["C", "2i", 0.4538, 0.265, 0.8803], ["C", "2i", 0.4706, 0.8061, 0.0346], ["H", "2i", 0.0316, 0.5271, 0.3026], ["H", "2i", 0.0088, 0.4049, 0.047], ["H", "2i", 0.07, 0.8649, 0.6852], ["H", "2i", 0.1079, 0.9277, 0.8683], ["H", "2i", 0.1135, 0.5909, 0.6241], ["H", "2i", 0.1375, 0.0427, 0.2126], ["H", "2i", 0.124, 0.8685, 0.4039], ["H", "2i", 0.183, 0.6306, 0.8003], ["H", "2i", 0.202, 0.3944, 0.8459], ["H", "2i", 0.2094, 0.0638, 0.6527], ["H", "2i", 0.2344, 0.362, 0.464], ["H", "2i", 0.2424, 0.7037, 0.203], ["H", "2i", 0.2806, 0.1497, 0.5347], ["H", "2i", 0.3192, 0.8082, 0.4985], ["H", "2i", 0.3226, 0.8645, 0.0568], ["H", "2i", 0.395, 0.4692, 0.387], ["H", "2i", 0.4348, 0.2712, 0.355], ["H", "2i", 0.4878, 0.1457, 0.1444], ["H", "2i", 0.4718, 0.6457, 0.2731], ["N", "2i", 0.4495, 0.8941, 0.3555]], "relaxed_in": "r²SCAN+rVV10", "starting_structure": "a measured one from the Crystallography Open Database"}, "ground_state": {"method": "r²SCAN+rVV10", "program": "dft", "energy_above_hull_meV_per_atom": 104, "magnetic_order": "none"}, "notes_on_the_results": {"notes": ["Electrons, whose edge lies at a point near k = (0.43, −0.36, 0.39): 1.88 mₑ at 14° from a, 3.04 at 15° from [110] and 79 normal to the ab plane, with a harmonic mean of 3.44. Their density-of-states mass, with all bands and valleys, is 6.07 mₑ. At the edge's own wavevector, the next band lies 0.12 eV higher. Among the states within 0.1 eV of the edge, that vertical distance falls to zero.", "Holes, whose edge lies at the zone-boundary point k = (0, 0.5, −0.5): 25.9 mₑ at 17° from [1−11], 33.6 at 29° from [10−1] and 76 at 15° from [011], with a harmonic mean of 36.8. Their density-of-states mass, with all bands and valleys, is 14.8 mₑ. At the edge's own wavevector, the next band lies 0.06 eV lower. Among the states within 0.1 eV of the edge, that vertical distance falls to zero.", "The remaining notes are on the crystal's structure and ground state.", "Its volume ends 6% smaller than in the measured structure from which it began. The calculation leaves out thermal and zero-point expansion."], "on_the_method": {"known_error": "We have no test on crystals of molecules or on bands as narrow as its electrons' and holes', whose masses depend strongly on the functional, and whose real carriers often hop as small polarons."}}, "run_times": {"this_property": ["r²SCAN+rVV10 single point with band energies, 6 runs (66 atoms, 24 k-points): from 9 s (bands at 1 k-point) to 61 s (bands at 274 k-points) on 16 vCPUs (Intel Xeon), summing to 4.2 min.", "BoltzTraP2, band interpolation and Boltzmann transport (66 atoms, 6 bands, 578 irreducible k-points): 5 s on 4 vCPUs (AMD EPYC).", "Together these used 68 vCPU-minutes."]}}